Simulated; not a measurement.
{"formula": "ScTiB4", "space_group": "P6/mmm", "property": "orbital make-up of the electronic states", "method": {"name": "r²SCAN, with Löwdin's projections of the states", "program": "our DFT code", "known_error": "In our tests on 61 crystals, our DFT code and VASP agreed within 0.05 eV on a centre and 1 point on a share nine times in ten, but another choice of orbitals often changes a share by 10 to 60% of itself, and typically moves a centre by 0.1 eV, or by 0.3 for an early metal's d and 0.7 for a metal's p."}, "notes": ["Our DFT code projects the states on free atoms' orbitals, made orthogonal by Löwdin's method, and our own script averages over energy, so counts and shares are approximate.", "A shell's centre is the mean energy of the middle 80% of its filled states, over all its element's atoms, and its marks are the means around their 10% and 90% points. Its count includes its share of the bonds, so a formally empty shell has one too.", "Energies are from the Fermi level, and states are counted down to −17 eV. A shell may have gaps between its marks, so its centre is a mean and needn't be a level. Weight in a distant band can pull a mark far out, and the centre too.", "Densities of states are of both spins, and are converged to about 5%, except beside narrow peaks and in dips. Those at the Fermi level are averaged over about 0.1 eV, so beside a steep edge they take in its tail.", "The rest of the states lies in shells that aren't named, such as most elements' outer s, or in no orbital, as between the atoms. Most metals' empty p shells aren't projected on, so their neighbours' counts and shares take in part of that weight.", "The d shell of Sc is wide enough to take in part of the neighbours' states, so its weight in the filled states and at the Fermi level can be too high."], "structure": {"cell": {"a": 3.072, "c": 6.784}, "sites": [["Sc", "1a", 0, 0, 0], ["Ti", "1b", 0, 0, 0.5], ["B", "4h", "1/3", "2/3", 0.264]], "relaxed_in": "r²SCAN", "starting_structure": "a calculated one, made by putting other elements into a structure from the Materials Project or the Crystallography Open Database and relaxing it with the learned potential PET-OMat"}, "values": {"filled_shells": {"Sc 3d": {"electrons_per_atom": 1.9, "centre_eV": -2.48, "lower_mark_eV": -8.1, "upper_mark_eV": -0.3}, "Ti 3d": {"electrons_per_atom": 2.8, "centre_eV": -2.74, "lower_mark_eV": -7.5, "upper_mark_eV": -0.5}, "B 2p": {"electrons_per_atom": 2.6, "centre_eV": -4.19, "lower_mark_eV": -8.9, "upper_mark_eV": -1.7}}, "states_at_the_fermi_level_per_eV_per_atom": 0.24, "mean_states_per_eV_per_atom_in_ranges_from_the_fermi_level": {"−1.5 to 0 eV": 0.26, "−0.3 to 0 eV": 0.27, "0 to 0.3 eV": 0.22, "0 to 1.5 eV": 0.16}, "shares_at_the_fermi_level_percent": {"Ti 3d": 39, "Sc 3d": 36, "B 2p": 21, "the rest": 4}, "states_at_the_fermi_level_per_eV_per_atom_of_its_element": {"Sc 3d": 0.51, "Ti 3d": 0.57, "B 2p": 0.076}}, "ground_state": {"method": "r²SCAN", "program": "our DFT code", "energy_above_hull_meV_per_atom": 2, "magnetic_order": "none"}, "notes_on_the_results": {"notes": ["Within 1.5 eV of the Fermi level the density of states, per eV and atom and averaged over about 0.1 eV, is highest (0.32) at −0.65 eV. Within 1.5 eV of the Fermi level it is lowest (0.067) at +0.85 eV."]}, "run_times": {"this_property": ["Our DFT code, r²SCAN single point with density of states (6 atoms, 1,014 k-points, 6,250-point k-mesh for the density of states): 18 s on 4 vCPUs (AMD EPYC)."]}}